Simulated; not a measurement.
{"material": "amorphous SiO₂/largely crystalline HfO₂ with an oxide layer of Te, at 10.9×10¹⁴ cations/cm²", "family": "thinner and thicker dipole layers between amorphous silica and largely crystalline hafnia", "design": {"dopant": "Te", "codopant": null, "share": 50, "cations": 12}, "added_cations_1e14_per_cm2": {"Te": 10.88}, "method": "Learned potentials made this structure. NEP89 quenched the two films, and PET-MAD relaxed them, and then, with every mass set to 25 u, melted the middle of the stack at 5000 K, held it at 3200 K for 4.5 ps, cooled it to 1400 K in 9 ps and then to 100 K, and relaxed it. r²SCAN at 500 eV (PAW, Γ point, dipole correction) then relaxed it for up to 12 steps, towards 0.12 eV/Å. Atoms tagged 0 stayed where the potentials put them, and those tagged 2 moved as one body. The undoped stacks' and crystalline oxides' values were calculated beforehand in the DFT code, with the same PAW files. A threshold shift is the vacuum step of a blank, which is the same stack with a layer of HfO₂, less this stack's. The blank's layer has as many cations as this one. What HSE06 adds to the blank is taken from a blank with eight. No cell was tested for whether bonds still join the silica to the hafnia.", "check_against_measurements": "At this dose the method failed its check. With La, Al and Y, mean shifts from the blank were 0.37 V off, where predicting no shift gives 0.29, though the three came out in the measured order. From the stack with no layer, which wasn't the check's zero, they were 0.20 V off. The measured values were interpolated or scaled from other doses, and the other elements and quantities are unchecked at this one. No measured shift was compared for Te.", "limits": "There is no silicon channel, gate metal or fixed charge, and the layer was put at the interface by hand. The potentials have no explicit long-range electrostatics. PET-MAD's energies favour large dipoles more than r²SCAN's do, so it probably exaggerates differences between layers. The slab's free faces can set its gap. The melt's height is fixed by an assumed volume for each oxide, which the added thickness mostly repeats.", "note": "This is one small glass. Its step scatters from glass to glass by 0.6 to 1.2 V, depending on the layer, so only the mean of many is a prediction. A state's shares are as the DFT code divides it among the atoms, and another division would give other shares.", "zero_of_the_shifts": "The blank only adds HfO₂ to HfO₂, which should shift nothing, yet its vacuum step lies 0.41 ± 0.05 V from that of the stack with no layer, for an unknown cause. So the zero of these shifts is unsure by about that much, and those from the blank were mostly more negative than the measured ones.", "threshold_shift_of_all_cells_V": {"mean": -0.941, "standard_error": 0.08, "cells": 128, "mean_from_the_stack_with_no_layer": -0.531}, "r2SCAN": {"vacuum_step_hafnia_less_silica_eV": -0.227, "slab_gap_eV": 2.667, "highest_filled_state_shares": {"O": 0.95, "Si": 0.0, "Hf": 0.04, "Te": 0.01}, "lowest_empty_state_shares": {"O": 0.44, "Si": 0.01, "Hf": 0.01, "Te": 0.54}, "threshold_shift_V": -1.567, "largest_force_left_eV_per_angstrom": 0.077, "dopants": {"Te": {"effective_coordination_number": 3.31, "oxygen_bond_angstrom": 1.926, "share_of_its_oxygens_on_Si": 0.23, "share_of_its_oxygens_on_Hf": 0.49}}, "Si_O_Si_bridges": 44, "oxygens_on_one_Si": 8, "O_O_bonds": 0}, "structure_from_the_learned_potentials": {"cell_angstrom": [10.5, 10.5, 32.0], "elements": "O O O O O O O O O O Si O O Si O Si O Si Si Si O O Si O Si Si O O O O O O O O O Si Si Si Si O O O O Si Si Si Si O O O O O O Si O Si Si Si O Si Si O O O Si O O O O O O O O O Hf O O Hf O O O O Hf Hf O Hf Hf O O O O O O O Hf Hf Hf O O O Hf O O O O Hf O O O O O Hf Hf O O O O Hf O O O Hf Hf O O Hf Hf O O O Hf O Hf O O Hf Hf O Hf O Hf O O O Te O O O O O O Te O O Te O O O O O O O O Te Te Te O O Te O O Te O O Te Te Te O O Te", "tags": "111111010110011001101100110001111110100000001100101011010100010101000000212212122222111121121111122112211112221212222211212122112222211111212211111111111111111111111111111111111111", "positions_angstrom": [[3.136, 2.74, 10.713], [6.108, 0.761, 13.177], [9.662, 10.032, 10.866], [1.477, 0.486, 9.871], [9.658, 5.836, 11.392], [9.722, 2.315, 13.681], [4.453, 9.65, 6.795], [1.829, 5.816, 17.918], [8.537, 1.467, 6.347], [7.714, 7.109, 10.452], [2.326, 6.121, 12.915], [7.376, 3.233, 5.034], [0.946, 4.693, 7.036], [3.432, 4.334, 10.844], [5.807, 0.074, 10.592], [6.876, 3.673, 8.957], [5.668, 2.308, 6.559], [5.657, 10.112, 12.13], [1.716, 2.06, 10.268], [7.638, 4.477, 6.075], [7.652, 4.589, 10.042], [6.959, 2.123, 9.469], [7.037, 1.801, 5.819], [3.736, 7.984, 8.854], [0.588, 1.756, 13.046], [0.009, 10.312, 9.526], [4.227, 7.091, 6.448], [0.634, 2.072, 6.627], [2.06, 8.692, 6.929], [9.831, 8.158, 12.745], [4.829, 4.294, 11.687], [0.797, 6.002, 13.508], [6.579, 8.752, 12.241], [0.701, 2.306, 11.514], [8.484, 10.483, 13.139], [10.15, 5.696, 7.059], [6.475, 7.328, 11.494], [1.544, 3.213, 7.365], [5.978, 0.838, 9.206], [6.539, 0.26, 5.442], [0.088, 8.867, 8.761], [5.784, 6.479, 8.424], [7.687, 3.846, 7.573], [4.573, 2.698, 7.685], [5.138, 5.051, 13.071], [4.496, 6.68, 9.395], [0.469, 8.68, 7.179], [9.09, 5.178, 5.934], [5.039, 7.174, 10.812], [5.279, 3.87, 8.599], [4.109, 9.809, 12.422], [10.352, 9.984, 6.403], [8.767, 6.07, 14.025], [9.783, 9.75, 12.459], [9.738, 0.863, 8.534], [9.884, 6.526, 12.882], [5.798, 6.813, 6.817], [8.709, 5.847, 10.035], [4.536, 1.378, 8.641], [9.944, 0.983, 6.933], [3.575, 8.362, 7.265], [6.292, 6.194, 12.67], [6.461, 5.6, 5.988], [10.176, 7.618, 17.767], [6.073, 9.755, 6.658], [3.79, 0.799, 15.473], [9.519, 5.755, 8.553], [6.605, 8.215, 6.506], [3.15, 3.108, 7.024], [6.627, 10.364, 8.074], [1.504, 2.949, 8.953], [10.481, 7.232, 6.662], [4.701, 1.436, 25.149], [4.166, 6.898, 20.303], [1.199, 8.157, 26.539], [1.196, 9.411, 24.955], [1.893, 2.226, 13.877], [6.447, 5.573, 25.438], [3.91, 8.203, 22.666], [1.201, 6.686, 25.151], [6.447, 4.198, 26.908], [8.195, 9.413, 24.956], [9.948, 5.574, 25.438], [4.7, 2.906, 26.54], [6.47, 2.832, 23.162], [1.141, 1.343, 22.744], [7.962, 0.822, 19.515], [10.029, 0.226, 23.374], [8.198, 6.689, 25.148], [6.326, 5.788, 23.379], [4.134, 9.88, 20.641], [1.202, 4.16, 24.959], [7.857, 9.895, 17.796], [8.51, 0.942, 21.517], [1.182, 4.586, 22.668], [0.324, 6.216, 19.237], [2.986, 8.481, 19.643], [2.95, 1.758, 26.966], [2.948, 4.199, 26.917], [9.866, 0.847, 18.805], [8.216, 2.81, 22.3], [9.944, 1.76, 26.966], [2.95, 7.01, 26.966], [6.456, 10.335, 23.237], [7.839, 9.411, 20.492], [4.565, 3.36, 22.907], [2.877, 0.371, 23.344], [6.448, 9.45, 26.914], [8.199, 1.441, 25.14], [4.698, 6.688, 25.147], [1.229, 1.462, 16.644], [9.946, 0.323, 25.439], [4.528, 10.02, 22.686], [6.447, 7.007, 26.965], [9.948, 7.009, 26.964], [4.704, 9.412, 24.953], [4.696, 4.161, 24.957], [2.948, 0.324, 25.438], [3.122, 5.409, 23.232], [7.601, 2.687, 20.312], [1.197, 1.436, 25.155], [4.675, 6.486, 22.271], [4.7, 8.157, 26.538], [8.275, 4.687, 21.478], [2.949, 9.45, 26.907], [8.198, 2.907, 26.535], [8.354, 9.794, 22.709], [9.011, 8.002, 22.492], [8.198, 4.165, 24.953], [6.453, 1.756, 26.963], [8.198, 8.158, 26.539], [9.947, 4.201, 26.91], [6.451, 0.321, 25.438], [2.501, 2.926, 22.695], [3.538, 7.976, 17.782], [8.001, 4.435, 19.429], [8.208, 6.273, 22.73], [5.958, 0.602, 19.149], [1.198, 2.909, 26.543], [4.957, 3.06, 18.905], [2.949, 5.571, 25.443], [9.943, 9.451, 26.911], [10.01, 5.574, 23.357], [7.655, 4.724, 16.246], [7.114, 6.12, 15.021], [2.258, 5.097, 11.663], [2.014, 10.161, 18.622], [1.504, 8.221, 15.785], [9.767, 4.558, 18.729], [2.554, 7.7, 12.72], [4.829, 4.537, 21.353], [2.644, 2.208, 15.679], [10.328, 2.932, 22.644], [7.538, 7.461, 16.478], [7.815, 1.797, 13.247], [1.288, 7.8, 20.098], [8.605, 6.641, 19.791], [9.325, 9.247, 15.48], [5.994, 4.269, 14.196], [7.59, 1.863, 15.188], [6.233, 5.435, 19.118], [4.46, 8.225, 14.857], [1.048, 5.164, 20.842], [6.603, 3.055, 16.409], [1.165, 1.322, 18.98], [0.295, 9.126, 16.892], [3.572, 5.364, 9.577], [4.756, 1.638, 21.634], [3.004, 6.584, 16.622], [0.566, 0.101, 13.001], [6.591, 7.249, 21.474], [7.104, 7.802, 19.73], [1.219, 0.857, 20.87], [4.461, 5.396, 17.21], [7.522, 9.354, 16.069], [3.144, 9.156, 13.985], [4.382, 4.936, 19.259], [3.698, 5.562, 13.693], [7.676, 2.677, 17.863], [4.376, 1.317, 19.792]]}, "structure_after_r2SCAN": {"cell_angstrom": [10.5, 10.5, 32.0], "elements": "O O O O O O O O O O Si O O Si O Si O Si Si Si O O Si O Si Si O O O O O O O O O Si Si Si Si O O O O Si Si Si Si O O O O O O Si O Si Si Si O Si Si O O O Si O O O O O O O O O Hf O O Hf O O O O Hf Hf O Hf Hf O O O O O O O Hf Hf Hf O O O Hf O O O O Hf O O O O O Hf Hf O O O O Hf O O O Hf Hf O O Hf Hf O O O Hf O Hf O O Hf Hf O Hf O Hf O O O Te O O O O O O Te O O Te O O O O O O O O Te Te Te O O Te O O Te O O Te Te Te O O Te", "tags": "111111010110011001101100110001111110100000001100101011010100010101000000212212122222111121121111122112211112221212222211212122112222211111212211111111111111111111111111111111111111", "positions_angstrom": [[3.29, 2.738, 10.596], [6.545, 0.814, 13.023], [9.784, 10.077, 10.901], [1.555, 0.485, 9.76], [9.812, 5.695, 11.325], [10.239, 2.027, 13.871], [4.453, 9.65, 6.795], [2.85, 5.53, 17.922], [8.537, 1.467, 6.347], [7.842, 7.064, 10.479], [2.537, 6.031, 12.976], [7.376, 3.233, 5.034], [0.946, 4.693, 7.036], [3.598, 4.311, 10.857], [5.83, 0.038, 10.563], [6.876, 3.673, 8.957], [5.668, 2.308, 6.559], [5.915, 10.137, 12.125], [1.855, 2.037, 10.229], [7.638, 4.477, 6.075], [7.679, 4.562, 10.041], [6.959, 2.121, 9.443], [7.037, 1.801, 5.819], [3.736, 7.984, 8.854], [1.029, 1.505, 13.076], [0.059, 10.328, 9.509], [4.227, 7.091, 6.448], [0.634, 2.072, 6.627], [2.06, 8.692, 6.929], [10.062, 8.018, 12.599], [5.009, 4.272, 11.677], [0.98, 5.943, 13.491], [6.836, 8.784, 12.185], [0.985, 2.188, 11.588], [8.886, 10.293, 13.342], [10.15, 5.696, 7.059], [6.613, 7.343, 11.516], [1.544, 3.213, 7.365], [5.978, 0.838, 9.206], [6.539, 0.26, 5.442], [0.088, 8.867, 8.761], [5.784, 6.479, 8.424], [7.687, 3.846, 7.573], [4.573, 2.698, 7.685], [5.348, 5.004, 13.082], [4.552, 6.737, 9.443], [0.469, 8.68, 7.179], [9.09, 5.178, 5.934], [5.179, 7.267, 10.806], [5.279, 3.87, 8.599], [4.395, 9.831, 12.547], [10.352, 9.984, 6.403], [8.91, 5.949, 13.863], [10.077, 9.616, 12.437], [9.738, 0.863, 8.534], [10.078, 6.396, 12.804], [5.798, 6.813, 6.817], [8.776, 5.784, 10.046], [4.536, 1.378, 8.641], [9.944, 0.983, 6.933], [3.575, 8.362, 7.265], [6.397, 6.233, 12.699], [6.461, 5.6, 5.988], [10.957, 7.216, 17.833], [6.073, 9.755, 6.658], [4.462, 0.528, 15.286], [9.519, 5.755, 8.553], [6.605, 8.215, 6.506], [3.15, 3.108, 7.024], [6.627, 10.364, 8.074], [1.504, 2.949, 8.953], [10.481, 7.232, 6.662], [5.822, 1.202, 25.121], [5.224, 6.64, 20.291], [2.319, 7.923, 26.511], [2.317, 9.177, 24.928], [2.424, 1.868, 13.81], [7.568, 5.338, 25.41], [4.979, 7.973, 22.605], [2.322, 6.451, 25.123], [7.568, 3.963, 26.881], [9.316, 9.179, 24.928], [11.069, 5.34, 25.411], [5.821, 2.671, 26.512], [7.578, 2.558, 23.167], [2.266, 1.085, 22.725], [9.035, 0.522, 19.539], [11.151, -0.019, 23.349], [9.319, 6.454, 25.121], [7.44, 5.543, 23.346], [5.223, 9.649, 20.604], [2.322, 3.925, 24.931], [8.921, 9.572, 17.788], [9.627, 0.654, 21.51], [2.291, 4.32, 22.676], [1.37, 5.885, 19.269], [4.032, 8.239, 19.627], [4.071, 1.524, 26.938], [4.069, 3.964, 26.889], [10.912, 0.544, 18.809], [9.332, 2.507, 22.327], [11.064, 1.525, 26.938], [4.071, 6.775, 26.939], [7.578, 10.068, 23.21], [8.933, 9.128, 20.48], [5.683, 3.101, 22.902], [4.006, 0.125, 23.312], [7.568, 9.215, 26.886], [9.32, 1.206, 25.112], [5.819, 6.453, 25.119], [2.02, 1.1, 16.602], [11.067, 0.089, 25.412], [5.651, 9.77, 22.67], [7.568, 6.772, 26.938], [11.069, 6.774, 26.937], [5.825, 9.178, 24.926], [5.816, 3.926, 24.93], [4.069, 0.089, 25.411], [4.227, 5.176, 23.215], [8.682, 2.378, 20.32], [2.318, 1.201, 25.128], [5.77, 6.254, 22.282], [5.821, 7.923, 26.51], [9.364, 4.355, 21.504], [4.069, 9.216, 26.88], [9.319, 2.673, 26.507], [9.482, 9.522, 22.719], [10.127, 7.74, 22.48], [9.319, 3.931, 24.925], [7.574, 1.522, 26.935], [9.318, 7.923, 26.512], [11.068, 3.966, 26.882], [7.571, 0.086, 25.41], [3.625, 2.674, 22.704], [4.544, 7.705, 17.777], [9.046, 4.131, 19.463], [9.33, 6.004, 22.677], [7.025, 0.371, 19.081], [2.319, 2.674, 26.515], [6.064, 2.835, 18.926], [4.07, 5.336, 25.415], [11.064, 9.216, 26.883], [11.121, 5.325, 23.325], [8.242, 4.465, 16.042], [7.412, 5.893, 15.064], [2.428, 4.998, 11.73], [3.096, 9.932, 18.619], [2.322, 7.75, 15.89], [10.813, 4.236, 18.766], [2.878, 7.591, 12.79], [5.916, 4.299, 21.337], [3.308, 1.914, 15.54], [11.45, 2.668, 22.648], [8.228, 7.208, 16.436], [8.312, 1.639, 13.383], [2.322, 7.55, 19.998], [9.684, 6.326, 19.98], [10.239, 8.813, 15.501], [6.276, 4.238, 14.167], [8.016, 1.589, 15.275], [7.304, 5.192, 19.14], [4.994, 8.067, 14.725], [2.176, 4.888, 20.836], [7.303, 2.85, 16.613], [2.198, 1.054, 18.932], [1.117, 8.691, 16.963], [3.659, 5.411, 9.646], [5.874, 1.383, 21.613], [3.998, 6.311, 16.639], [0.952, -0.134, 12.882], [7.644, 7.052, 21.465], [8.224, 7.518, 19.732], [2.323, 0.667, 20.829], [5.522, 5.181, 17.215], [8.443, 9.069, 16.083], [3.572, 9.0, 14.08], [5.454, 4.708, 19.316], [3.884, 5.4, 13.744], [8.659, 2.559, 17.805], [5.453, 1.049, 19.79]]}, "run_times": ["melt and quench of 2 cells with the learned potential PET-MAD, 64 runs (180 atoms): 2,871 to 10,060 s each on 4 vCPUs (AMD EPYC, Intel Xeon).", "r²SCAN relaxation, 128 runs (180 atoms): 181 to 1,734 s each on 16 vCPUs (AMD EPYC, Intel Xeon).", "HSE06 single point, 4 runs (180 atoms): 1,315 to 2,470 s each on 16 vCPUs (Intel Xeon)."]}